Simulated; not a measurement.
{"material": "amorphous SiO₂/largely crystalline HfO₂ with an oxide layer of 50% Be and 50% Mg", "family": "dipole layers between amorphous silica and largely crystalline hafnia", "design": {"dopant": "Mg", "codopant": "Be", "share": 50}, "added_cations_1e14_per_cm2": {"Be": 3.63, "Mg": 3.63}, "method": "Learned potentials made this structure. NEP89 quenched the two films, and PET-MAD relaxed them, and then, with every mass set to 25 u, melted the middle of the stack at 5000 K, held it at 3200 K for 4.5 ps, cooled it to 1400 K in 9 ps and then to 100 K, and relaxed it. r²SCAN at 500 eV (PAW, Γ point, dipole correction) then relaxed it for up to 12 steps, towards 0.12 eV/Å. Atoms tagged 0 stayed where the potentials put them, and those tagged 2 moved as one body. The undoped stacks' and crystalline oxides' values were calculated beforehand in the DFT code, with the same PAW files. A threshold shift is the vacuum step of a blank, which is the same stack with a layer of HfO₂, less this stack's.", "check_against_measurements": "This method missed its check: for six elements, differences between mean shifts were 0.32 V off, where 0.25 was allowed and predicting no change gives 0.44. That supports a large change's direction, and not its size. The other quantities are unchecked. No measured shift was compared for Be.", "limits": "There is no silicon channel, gate metal or fixed charge, and the layer was put at the interface by hand. The potentials have no explicit long-range electrostatics. PET-MAD's energies favour large dipoles more than r²SCAN's do, so it probably exaggerates differences between layers. The slab's free faces can set its gap. The melt's height is fixed by an assumed volume for each oxide, which the added thickness mostly repeats.", "note": "This is one small glass. Its step scatters from glass to glass by 0.6 to 1.2 V, depending on the layer, so only the mean of many is a prediction. A state's shares are as the DFT code divides it among the atoms, and another division would give other shares.", "zero_of_the_shifts": "The blank only adds HfO₂ to HfO₂, which should shift nothing, yet its vacuum step lies 0.26 ± 0.05 V from that of the stack with no layer, for an unknown cause. So the zero of these shifts is unsure by about that much, and those from the blank were mostly more negative than the measured ones. This layer's mean shift is negative from the blank and positive from the stack with no layer, so the calculation doesn't show which way it moves a threshold.", "threshold_shift_of_all_cells_V": {"mean": -0.134, "standard_error": 0.073, "cells": 125, "mean_from_the_stack_with_no_layer": 0.137}, "r2SCAN": {"vacuum_step_hafnia_less_silica_eV": -1.594, "slab_gap_eV": 4.114, "highest_filled_state_shares": {"Si": 0.04, "O": 0.94, "Hf": 0.0, "Be": 0.0, "Mg": 0.01}, "lowest_empty_state_shares": {"Si": 0.0, "O": 0.39, "Hf": 0.6, "Be": 0.0, "Mg": 0.0}, "threshold_shift_V": 0.202, "largest_force_left_eV_per_angstrom": 0.15, "dopants": {"Be": {"effective_coordination_number": 3.12, "oxygen_bond_angstrom": 1.587, "share_of_its_oxygens_on_Si": 0.27, "share_of_its_oxygens_on_Hf": 0.73}, "Mg": {"effective_coordination_number": 4.22, "oxygen_bond_angstrom": 2.029, "share_of_its_oxygens_on_Si": 0.53, "share_of_its_oxygens_on_Hf": 0.53}}, "Si_O_Si_bridges": 44, "oxygens_on_one_Si": 8, "O_O_bonds": 0}, "structure_from_the_learned_potentials": {"cell_angstrom": [10.5, 10.5, 27.0], "elements": "Si O O O O O O O O O Si Si O Si O O O O O Si O O Si Si Si O O Si O O O O O Si Si Si Si O O O Si O Si O O Si O Si O O O O O O O Si Si O O Si O Si Si O O Si O O O O O Si Hf Hf O Hf Hf O O O Hf O Hf O O O O O O O O O O O Hf Hf O O O O O O O O O O O Hf O O O Hf O Hf Hf O Hf O O Hf O Hf Hf O O Hf O O Hf O O Hf Hf O Hf O O O Hf O Hf O O Hf Be O O Mg Be O O O Mg Mg O O Be O Be Mg", "tags": "0100100000001111101000011001101000111101010101101010101100100110000111101112121222122222222111221122211212211212121112121222111221112121111212211111111111111111", "positions_angstrom": [[1.001, 0.464, 6.073], [2.687, 9.385, 11.755], [0.733, 9.462, 5.446], [10.414, 1.648, 5.732], [1.841, 3.926, 16.263], [9.079, 9.995, 8.41], [3.467, 5.588, 7.285], [7.79, 6.24, 5.085], [2.524, 7.428, 5.46], [0.857, 7.606, 7.398], [3.625, 1.691, 6.537], [9.263, 5.832, 5.668], [9.838, 2.034, 11.943], [4.277, 9.515, 11.542], [7.719, 3.314, 12.574], [0.143, 3.856, 10.298], [7.304, 6.816, 11.849], [1.061, 4.887, 7.635], [0.724, 7.746, 12.189], [0.24, 6.236, 8.028], [2.949, 3.075, 7.023], [9.174, 3.035, 7.765], [0.988, 7.881, 5.796], [9.634, 5.137, 10.43], [3.472, 2.97, 10.551], [4.939, 6.402, 5.137], [7.831, 2.153, 5.707], [0.456, 2.354, 10.79], [10.382, 6.322, 9.598], [4.55, 7.909, 7.217], [4.591, 2.0, 9.893], [6.599, 3.22, 7.765], [0.977, 0.293, 7.679], [2.572, 4.368, 7.898], [8.202, 2.112, 11.615], [0.091, 10.352, 8.954], [0.534, 6.238, 12.805], [7.351, 8.988, 10.248], [10.41, 6.859, 5.075], [5.146, 8.176, 11.75], [3.802, 6.824, 6.252], [7.86, 2.315, 10.023], [9.294, 2.764, 6.141], [8.259, 4.748, 9.615], [5.089, 1.95, 5.869], [6.478, 7.715, 10.872], [2.929, 4.126, 9.469], [7.906, 3.385, 8.742], [0.08, 1.264, 9.707], [3.947, 0.714, 7.77], [4.891, 0.091, 12.604], [9.305, 6.053, 7.292], [0.73, 9.238, 9.93], [6.349, 5.993, 7.247], [1.831, 5.335, 12.67], [6.286, 0.549, 13.315], [7.565, 9.588, 8.741], [6.233, 4.165, 5.31], [2.504, 7.198, 10.284], [6.339, 5.727, 5.64], [6.504, 0.295, 8.515], [4.961, 0.63, 9.024], [1.655, 8.349, 10.967], [2.498, 0.951, 5.625], [7.126, 8.416, 7.722], [6.422, 2.822, 6.178], [9.533, 4.225, 5.415], [9.7, 5.574, 12.018], [5.782, 7.041, 9.532], [4.156, 3.956, 11.63], [4.525, 9.944, 9.998], [5.906, 7.376, 7.952], [1.637, 2.71, 17.932], [8.513, 2.965, 17.756], [2.076, 2.275, 11.124], [8.608, 7.139, 21.496], [6.763, 5.652, 16.531], [1.604, 8.393, 19.912], [3.397, 9.575, 17.83], [1.607, 0.418, 20.106], [3.356, 9.805, 20.395], [5.106, 8.393, 19.914], [1.506, 2.533, 14.733], [10.36, 5.989, 21.919], [3.356, 3.182, 21.867], [8.607, 5.666, 20.11], [10.357, 8.429, 21.868], [5.105, 3.143, 19.91], [6.853, 3.181, 21.866], [6.856, 8.432, 21.871], [3.358, 0.742, 21.92], [3.405, 1.734, 18.346], [3.344, 4.25, 18.329], [6.806, 6.98, 18.173], [3.357, 4.554, 20.395], [10.357, 9.804, 20.398], [9.085, 8.61, 13.989], [4.786, 1.164, 16.356], [10.357, 3.181, 21.865], [6.856, 0.742, 21.925], [1.607, 3.144, 19.91], [6.658, 9.509, 18.045], [8.649, 4.611, 16.444], [3.357, 5.991, 21.923], [3.318, 7.02, 18.209], [8.606, 8.393, 19.914], [5.109, 0.418, 20.106], [8.432, 8.206, 17.667], [3.438, 2.578, 14.241], [5.106, 5.668, 20.107], [1.808, 6.49, 16.28], [6.856, 9.804, 20.4], [7.916, 7.26, 15.954], [1.608, 7.138, 21.494], [5.144, 2.792, 17.852], [0.18, 1.105, 14.586], [8.384, 3.555, 14.48], [8.606, 0.417, 20.111], [10.385, 3.875, 14.655], [5.107, 1.889, 21.494], [5.002, 6.821, 16.279], [8.606, 1.89, 21.495], [5.106, 7.139, 21.496], [6.855, 5.992, 21.92], [8.602, 9.861, 16.305], [5.071, 8.153, 17.874], [6.825, 4.302, 18.225], [10.357, 0.742, 21.921], [1.608, 1.891, 21.493], [10.182, 6.959, 17.593], [10.255, 1.764, 17.688], [1.461, 8.064, 17.665], [6.855, 4.555, 20.395], [0.037, 4.262, 18.173], [10.358, 4.555, 20.395], [1.967, 1.223, 16.401], [10.459, 6.523, 14.353], [0.774, 8.87, 15.799], [0.131, 5.305, 16.324], [1.609, 5.669, 20.104], [10.484, 0.185, 16.329], [3.353, 8.432, 21.865], [8.606, 3.143, 19.912], [3.476, 5.536, 16.816], [3.438, 0.609, 17.219], [10.479, 9.504, 18.219], [6.875, 1.782, 18.049], [8.11, 6.841, 13.587], [10.376, 8.13, 14.643], [6.789, 10.1, 14.531], [8.093, 2.157, 15.841], [5.052, 4.184, 16.309], [5.045, 3.563, 13.279], [3.04, 5.623, 11.164], [7.11, 5.111, 14.482], [7.431, 0.79, 12.183], [4.568, 1.813, 14.972], [5.858, 1.96, 14.046], [8.147, 9.389, 14.831], [6.855, 0.498, 16.513]]}, "structure_after_r2SCAN": {"cell_angstrom": [10.5, 10.5, 27.0], "elements": "Si O O O O O O O O O Si Si O Si O O O O O Si O O Si Si Si O O Si O O O O O Si Si Si Si O O O Si O Si O O Si O Si O O O O O O O Si Si O O Si O Si Si O O Si O O O O O Si Hf Hf O Hf Hf O O O Hf O Hf O O O O O O O O O O O Hf Hf O O O O O O O O O O O Hf O O O Hf O Hf Hf O Hf O O Hf O Hf Hf O O Hf O O Hf O O Hf Hf O Hf O O O Hf O Hf O O Hf Be O O Mg Be O O O Mg Mg O O Be O Be Mg", "tags": "0100100000001111101000011001101000111101010101101010101100100110000111101112121222122222222111221122211212211212121112121222111221112121111212211111111111111111", "positions_angstrom": [[1.001, 0.464, 6.073], [2.621, 9.381, 11.711], [0.733, 9.462, 5.446], [10.414, 1.648, 5.732], [1.507, 4.144, 15.995], [9.079, 9.995, 8.41], [3.467, 5.588, 7.285], [7.79, 6.24, 5.085], [2.524, 7.428, 5.46], [0.857, 7.606, 7.398], [3.625, 1.691, 6.537], [9.263, 5.832, 5.668], [9.797, 2.141, 11.881], [4.197, 9.558, 11.461], [7.626, 3.442, 12.351], [0.146, 3.885, 10.22], [7.178, 6.788, 11.855], [1.061, 4.887, 7.635], [0.595, 7.822, 12.143], [0.24, 6.236, 8.028], [2.949, 3.075, 7.023], [9.174, 3.035, 7.765], [0.988, 7.881, 5.796], [9.614, 5.145, 10.37], [3.493, 2.99, 10.557], [4.939, 6.402, 5.137], [7.831, 2.153, 5.707], [0.456, 2.388, 10.736], [10.355, 6.35, 9.58], [4.55, 7.909, 7.217], [4.605, 1.996, 9.91], [6.599, 3.22, 7.765], [0.977, 0.293, 7.679], [2.572, 4.368, 7.898], [8.178, 2.155, 11.533], [0.087, 10.346, 8.938], [0.33, 6.33, 12.769], [7.345, 8.991, 10.253], [10.41, 6.859, 5.075], [5.127, 8.277, 11.758], [3.802, 6.824, 6.252], [7.857, 2.274, 9.951], [9.294, 2.764, 6.141], [8.222, 4.746, 9.606], [5.089, 1.95, 5.869], [6.421, 7.752, 10.868], [2.921, 4.113, 9.46], [7.906, 3.385, 8.742], [0.08, 1.242, 9.721], [3.947, 0.714, 7.77], [4.73, 0.269, 12.397], [9.305, 6.053, 7.292], [0.717, 9.205, 9.869], [6.349, 5.993, 7.247], [1.638, 5.417, 12.798], [6.058, 0.785, 13.152], [7.565, 9.588, 8.741], [6.233, 4.165, 5.31], [2.433, 7.135, 10.342], [6.339, 5.727, 5.64], [6.504, 0.295, 8.515], [4.958, 0.63, 9.014], [1.598, 8.341, 10.942], [2.498, 0.951, 5.625], [7.126, 8.416, 7.722], [6.422, 2.822, 6.178], [9.533, 4.225, 5.415], [9.606, 5.596, 11.924], [5.752, 7.064, 9.532], [4.165, 4.031, 11.6], [4.462, 9.902, 9.905], [5.906, 7.376, 7.952], [1.29, 2.921, 17.657], [8.13, 3.148, 17.534], [2.063, 2.327, 11.094], [8.237, 7.361, 21.203], [6.353, 5.785, 16.209], [1.233, 8.615, 19.619], [3.014, 9.779, 17.477], [1.236, 0.641, 19.814], [2.986, 10.027, 20.102], [4.736, 8.615, 19.621], [1.177, 2.74, 14.475], [9.989, 6.211, 21.627], [2.986, 3.404, 21.574], [8.236, 5.889, 19.817], [9.986, 8.651, 21.576], [4.734, 3.365, 19.617], [6.482, 3.403, 21.573], [6.485, 8.654, 21.578], [2.987, 0.964, 21.627], [3.039, 1.922, 18.06], [2.981, 4.462, 18.043], [6.434, 7.157, 17.838], [2.986, 4.776, 20.102], [9.986, 10.026, 20.105], [8.842, 8.961, 13.775], [4.439, 1.423, 16.046], [9.987, 3.403, 21.572], [6.485, 0.964, 21.632], [1.236, 3.366, 19.618], [6.265, 9.699, 17.775], [8.284, 4.76, 16.174], [2.987, 6.214, 21.63], [2.977, 7.221, 17.928], [8.235, 8.616, 19.621], [4.738, 0.64, 19.813], [8.047, 8.349, 17.374], [2.986, 2.503, 13.959], [4.735, 5.89, 19.814], [1.432, 6.724, 16.036], [6.486, 10.026, 20.107], [7.538, 7.393, 15.59], [1.238, 7.361, 21.201], [4.755, 2.985, 17.562], [-0.336, 1.454, 14.415], [8.186, 3.617, 14.35], [8.235, 0.639, 19.818], [10.071, 4.176, 14.427], [4.737, 2.111, 21.201], [4.637, 7.009, 15.973], [8.236, 2.112, 21.202], [4.735, 7.361, 21.203], [6.484, 6.214, 21.627], [8.249, 10.009, 16.116], [4.693, 8.341, 17.571], [6.449, 4.507, 17.926], [9.987, 0.964, 21.628], [1.237, 2.113, 21.201], [9.795, 7.214, 17.295], [9.903, 1.996, 17.497], [1.14, 8.338, 17.372], [6.484, 4.777, 20.102], [-0.319, 4.5, 17.911], [9.987, 4.777, 20.102], [1.572, 1.422, 16.152], [10.07, 6.787, 14.191], [0.49, 9.171, 15.531], [-0.224, 5.535, 16.102], [1.239, 5.891, 19.811], [10.088, 0.449, 16.113], [2.982, 8.654, 21.573], [8.235, 3.365, 19.619], [3.098, 5.737, 16.515], [3.061, 0.836, 16.879], [10.167, 9.746, 17.957], [6.492, 1.983, 17.828], [7.971, 7.153, 13.573], [10.14, 8.449, 14.377], [6.467, 10.327, 14.385], [7.815, 2.232, 15.682], [4.667, 4.381, 16.034], [5.724, 4.061, 12.778], [2.878, 5.568, 11.279], [6.724, 5.04, 14.224], [7.338, 0.912, 12.145], [4.267, 2.097, 14.62], [5.617, 2.249, 13.749], [7.844, 9.648, 14.624], [6.466, 0.673, 16.318]]}, "run_times": ["melt and quench of 2 cells with the learned potential PET-MAD, 64 runs (160 atoms): 2,148 to 7,943 s each on 4 vCPUs (AMD EPYC, Intel Xeon).", "r²SCAN relaxation, 126 runs (160 atoms): 101 to 791 s each on 16 vCPUs (AMD EPYC, Intel Xeon).", "HSE06 single point, 4 runs (160 atoms): 426 to 880 s each on 16 vCPUs (AMD EPYC, Intel Xeon)."]}